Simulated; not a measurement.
{"formula": "InHCl", "space_group": "I4/mmm", "property": "effective masses", "method": {"name": "r²SCAN+rVV10 without spin–orbit coupling or phonons, as the bare bands' conductivity masses, averaged over each edge's carriers at 300 K", "program": "The DFT code and BoltzTraP2 26.3.1", "known_error": "In our tests against HSE06 with spin–orbit coupling, r²SCAN's mean masses were 8% off for the electrons of 12 semiconductors and 13% off for the holes of nine, which were mostly too light."}, "notes": ["A carrier's mass is the harmonic mean over directions.", "The distance to the next band is the least at one k-point, among the states within 0.1 eV of the edge.", "Spin–orbit coupling on its heavy atoms can change the masses markedly.", "Coordinates of k are in the reciprocal axes of the conventional cell.", "The remaining notes are on the crystal's structure and ground state.", "The gap in r²SCAN+rVV10 is typically 20 to 30% too narrow, by our tests."], "values": {"electron_mass_mₑ": 0.69, "electron_masses_by_direction_mₑ": {"in the ab plane": 0.49, "along c": 3.9}, "electron_density_of_states_mass_mₑ": 3.0, "effective_density_of_conduction_states_at_300_K_per_cm3": 1.3e+20, "conduction_bottom_at": "near k = (0.41, 0, 0)", "distance_to_the_next_conduction_band_eV": 0.1, "hole_mass_mₑ": 1.7, "hole_masses_by_direction_mₑ": {"in the ab plane": 1.3, "along c": 4.9}, "hole_density_of_states_mass_mₑ": 5.8, "effective_density_of_valence_states_at_300_K_per_cm3": 3.5e+20, "valence_top_at": "zone-boundary point k = (0.5, 0, 0.5)", "distance_to_the_next_valence_band_eV": 0.43}, "structure": {"cell": {"a": 4.221, "c": 16.441}, "sites": [["In", "4e", 0, 0, 0.139], ["H", "4e", 0, 0, 0.4773], ["Cl", "4e", 0, 0, 0.3099]], "relaxed_in": "r²SCAN+rVV10", "starting_structure": "a calculated one from the Alexandria database"}, "ground_state": {"method": "r²SCAN+rVV10", "program": "dft", "energy_above_hull_meV_per_atom": 36, "magnetic_order": "none"}, "notes_on_the_results": {"notes": ["The remaining notes are on the crystal's structure and ground state.", "The crystal's relaxation began in space group P-1 with 6 atoms in the primitive cell, and ended within 0.03 Å of the higher symmetry of space group I4/mmm."]}, "run_times": {"this_property": ["r²SCAN+rVV10 single point with band energies, 5 runs (6 atoms, 72 k-points): from 6 s (bands at 266 k-points) to 13 s (bands at 320 k-points) on 16 vCPUs (Intel Xeon), summing to 50 s.", "r²SCAN+rVV10 single point with band energies (6 atoms, 72 k-points, bands at 1 k-point): 7 s on 4 vCPUs (Intel Xeon).", "BoltzTraP2, band interpolation and Boltzmann transport (6 atoms, 3 bands, 717 irreducible k-points): 15 s on 4 vCPUs (AMD EPYC).", "Together these used 15 vCPU-minutes."]}}